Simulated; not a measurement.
{"formula": "BaLaPd4", "space_group": "F-43m", "property": "electric field gradients and quadrupole couplings", "method": {"name": "r²SCAN", "program": "our DFT code", "known_error": "In our tests on 74 crystals, 83 quadrupole couplings of various elements lay typically 10% from the measured ones, and within 25% four times in five, though small ones can be far off."}, "notes": ["The gradients are for atoms at rest. Vzz is the tensor's principal value of largest size. A coupling is the size of eQVzz/h, for the isotope's tabulated quadrupole moment Q (Stone, IAEA, INDC(NDS)-0833, 2021).", "The gradient at Pd is what is left of large parts that cancel. In our repeats of gradients over 0.3 × 10²¹ V/m² that passed our other checks, our DFT code's and VASP's sizes differed by over a quarter at 3 of 36 sites of Pd and 12 of 55 of Pt."], "structure": {"cell": {"a": 7.907}, "sites": [["Ba", "4a", 0, 0, 0], ["La", "4c", 0.25, 0.25, 0.25], ["Pd", "16e", 0.6246, 0.6246, 0.6246]], "relaxed_in": "r²SCAN", "starting_structure": "a calculated one from the Alexandria database"}, "values": {"sites": {"Ba": {"Vzz_1e21_V_per_m2": 0.0}, "La": {"Vzz_1e21_V_per_m2": 0.0}, "Pd": {"Vzz_1e21_V_per_m2": -12.9, "asymmetry": 0.0, "Vzz_axis": "along ⟨111⟩", "isotope": "105Pd", "quadrupole_coupling_size_MHz": 205, "highest_NQR_line_MHz": 61.6}}}, "ground_state": {"method": "r²SCAN", "program": "our DFT code", "energy_above_hull_meV_per_atom": 63, "magnetic_order": "none"}, "notes_on_the_results": {"notes": ["Among the atoms of Pd, Vzz lies along 4 different directions.", "By Löwdin's projections, Pd's d orbitals hold 9.34 electrons, and dxy + dx²−y² − (dxz + dyz)/2 − dz² is +0.04, with z along the axis of Vzz. These counts move charge from anions to cations, so they compare only between sites with like neighbours, and to about 0.03 electron. A positive imbalance makes Vzz more positive, but uneven p orbitals, which aren't counted, often outweigh it."]}, "run_times": {"this_property": ["Our DFT code, r²SCAN single point with electric field gradients, 2 runs (6 atoms): 18 s (12×12×12 k-mesh) and 26 s (15×15×15 k-mesh) on 4 vCPUs (AMD EPYC).", "Our DFT code, r²SCAN single point (6 atoms, 9×9×9 k-mesh): 9 s on 4 vCPUs (AMD EPYC).", "Together these used 3.5 vCPU-minutes."]}}